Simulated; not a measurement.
{"formula": "Ag2HgSiSe2S2", "space_group": "C2", "property": "shifts of the vibrations at Γ with pressure", "method": {"name": "harmonic modes at Γ, from force constants by perturbation theory in r²SCAN, in cells with 2% less and more volume, with the shape and atoms relaxed", "program": "The DFT code, with our own scripts for the modes and their slopes", "known_error": "In our tests on 14 insulators without moments, half of 62 measured slopes, all under 10 cm⁻¹ per GPa, were met within 0.4, and nine in ten within 1.1."}, "notes": ["A Grüneisen parameter is −d ln ν/d ln V, and a slope is that times the frequency over the bulk modulus, both at zero pressure and 0 K.", "Under 50 cm⁻¹ neither a Grüneisen parameter nor a slope counts as a value, since a small error in the forces can change them much.", "In our tests, two codes' Grüneisen parameters differed by up to 0.15 for lines above 170 cm⁻¹, and mostly by up to 0.4 for those from 90 to 150, and none under 90 was compared. For a line near 90 cm⁻¹ that pressure softens fast, they were −5.9 and −4.4.", "Polar modes are taken at their transverse frequencies.", "The cell's angles change too, so the axes' changes needn't add up to the volume's.", "The values leave out spin–orbit coupling.", "The remaining notes are on the crystal's structure and ground state.", "r²SCAN puts Cu's and Ag's filled d levels too high, so such a compound's gap is typically 0.6 to 1.1 eV too narrow, and can close."], "structure": {"cell": {"a": 13.01, "b": 5.686, "c": 5.719, "beta": 115.34}, "sites": [["Ag", "4c", 0.2474, 0, 0.2932], ["Hg", "2a", 0, 0.567, 0], ["Si", "2b", 0, 0.0476, 0.5], ["Se", "4c", 0.1254, 0.8135, 0.8263], ["S", "4c", 0.1044, 0.2489, 0.3724]], "relaxed_in": "r²SCAN", "starting_structure": "a calculated one from the Open Quantum Materials Database"}, "values": {"highest_mode_slope_cm-1_per_GPa": 12.2, "highest_mode_gruneisen_parameter": 1.17, "least_gruneisen_parameter_of_modes_from_50_cm-1": 0.0, "modes": [{"frequency_cm-1": 23, "symmetry": "B", "allowed_in": "Raman and infrared", "gruneisen_parameter": null, "slope_cm-1_per_GPa": null, "kinetic_energy_and_motion": "Hg 46%, Ag 38%"}, {"frequency_cm-1": 24, "symmetry": "A", "allowed_in": "Raman and infrared", "gruneisen_parameter": null, "slope_cm-1_per_GPa": null, "kinetic_energy_and_motion": "Hg 44%, Ag 43%"}, {"frequency_cm-1": 43, "symmetry": "A", "allowed_in": "Raman and infrared", "gruneisen_parameter": null, "slope_cm-1_per_GPa": null, "kinetic_energy_and_motion": "Ag 82%"}, {"frequency_cm-1": 44, "symmetry": "B", "allowed_in": "Raman and infrared", "gruneisen_parameter": null, "slope_cm-1_per_GPa": null, "kinetic_energy_and_motion": "Hg 58%, Ag 17%"}, {"frequency_cm-1": 57, "symmetry": "B", "allowed_in": "Raman and infrared", "gruneisen_parameter": 0.0, "slope_cm-1_per_GPa": 0.0, "kinetic_energy_and_motion": "Ag 89%"}, {"frequency_cm-1": 63, "symmetry": "A", "allowed_in": "Raman and infrared", "gruneisen_parameter": 1.1, "slope_cm-1_per_GPa": 1.5, "kinetic_energy_and_motion": "Ag 89%"}, {"frequency_cm-1": 107, "symmetry": "A", "allowed_in": "Raman and infrared", "gruneisen_parameter": 0.8, "slope_cm-1_per_GPa": 1.7, "kinetic_energy_and_motion": "Se 47%, Ag 26%"}, {"frequency_cm-1": 111, "symmetry": "B", "allowed_in": "Raman and infrared", "gruneisen_parameter": 2.5, "slope_cm-1_per_GPa": 5.7, "kinetic_energy_and_motion": "Ag 42%, Se 38%"}, {"frequency_cm-1": 130, "symmetry": "B", "allowed_in": "Raman and infrared", "gruneisen_parameter": 2.0, "slope_cm-1_per_GPa": 5.4, "kinetic_energy_and_motion": "Se 40%, Ag 29%"}, {"frequency_cm-1": 151, "symmetry": "B", "allowed_in": "Raman and infrared", "gruneisen_parameter": 1.1, "slope_cm-1_per_GPa": 3.3, "kinetic_energy_and_motion": "Se 77%"}, {"frequency_cm-1": 163, "symmetry": "A", "allowed_in": "Raman and infrared", "gruneisen_parameter": 1.3, "slope_cm-1_per_GPa": 4.3, "kinetic_energy_and_motion": "Se 87%"}, {"frequency_cm-1": 171, "symmetry": "A", "allowed_in": "Raman and infrared", "gruneisen_parameter": 0.84, "slope_cm-1_per_GPa": 3.0, "kinetic_energy_and_motion": "Se 80%"}, {"frequency_cm-1": 196, "symmetry": "B", "allowed_in": "Raman and infrared", "gruneisen_parameter": 1.21, "slope_cm-1_per_GPa": 4.9, "kinetic_energy_and_motion": "S 45%, Se 39%"}, {"frequency_cm-1": 234, "symmetry": "B", "allowed_in": "Raman and infrared", "gruneisen_parameter": 1.01, "slope_cm-1_per_GPa": 4.9, "kinetic_energy_and_motion": "S 77%"}, {"frequency_cm-1": 237, "symmetry": "B", "allowed_in": "Raman and infrared", "gruneisen_parameter": 1.61, "slope_cm-1_per_GPa": 7.9, "kinetic_energy_and_motion": "S 82%"}, {"frequency_cm-1": 243, "symmetry": "A", "allowed_in": "Raman and infrared", "gruneisen_parameter": 1.59, "slope_cm-1_per_GPa": 8.0, "kinetic_energy_and_motion": "S 86%"}, {"frequency_cm-1": 252, "symmetry": "A", "allowed_in": "Raman and infrared", "gruneisen_parameter": 1.35, "slope_cm-1_per_GPa": 7.1, "kinetic_energy_and_motion": "S 76%"}, {"frequency_cm-1": 296, "symmetry": "A", "allowed_in": "Raman and infrared", "gruneisen_parameter": 0.62, "slope_cm-1_per_GPa": 3.8, "kinetic_energy_and_motion": "S 55%, Si 25%, Se 20%"}, {"frequency_cm-1": 383, "symmetry": "B", "allowed_in": "Raman and infrared", "gruneisen_parameter": 0.51, "slope_cm-1_per_GPa": 4.1, "kinetic_energy_and_motion": "Si 83%"}, {"frequency_cm-1": 444, "symmetry": "A", "allowed_in": "Raman and infrared", "gruneisen_parameter": 0.95, "slope_cm-1_per_GPa": 8.7, "kinetic_energy_and_motion": "Si 55%, S 44%; stretches Si–S"}, {"frequency_cm-1": 503, "symmetry": "B", "allowed_in": "Raman and infrared", "gruneisen_parameter": 1.17, "slope_cm-1_per_GPa": 12.2, "kinetic_energy_and_motion": "Si 64%, S 36%; stretches Si–S"}], "bulk_modulus_GPa": 48, "percent_change_of_axes_for_1_percent_of_volume": {"a": 0.4, "b": 0.37, "c": 0.23}}, "ground_state": {"method": "r²SCAN", "program": "dft", "energy_above_hull_meV_per_atom": 37, "magnetic_order": "none"}, "notes_on_the_results": {"notes": ["A separate calculation of its harmonic spectrum, by frozen waves, found no imaginary mode at its own wavevectors."]}, "run_times": {"this_property": ["r²SCAN relaxation in a fixed cell, 9 runs (8 atoms, 200 k-points): from 13 s (3 steps) to 26 s (5 steps) on 16 vCPUs (AMD EPYC), summing to 3.1 min.", "r²SCAN DFPT Γ-point phonons with their ground state, 4 runs (8 atoms): from 63 s (128 k-points) to 2.6 min (432 k-points) on 16 vCPUs, summing to 7.3 min.", "Together these used 2.8 vCPU-hours."]}}